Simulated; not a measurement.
{"step": "COOH* → CO2* + H*", "face": "C49-TiSi₂(021)", "about": "Part of a network of reactions for the thermal atomic layer deposition of TiSi2 on itself. The slab was cut from the crystal at rev-vdW-DF2's lattice (a = 3.537, b = 13.585, c = 3.572 Å), and is 8.6 Å thick, with its lowest 56% of atoms held and Si outermost. In rev-vdW-DF2 it had the lowest surface energy, by only 0.1%, of 34 endings of 9 low-index faces that aren't polar, each in its smallest cell, at chemical potentials midway between those of the film's equilibria with its two neighbouring solids. In rev-vdW-DF2's tests of this slab with Cl, CO and an adatom, a finer k-mesh than the energies' moved an energy of adsorption by up to 0.010 eV (0.7%), a wider cell (where the site was the same) by 0.01 eV (0.8%), and more held layers by 0.04 eV (3.3%), where the percentages are of those energies' mean size. By rev-vdW-DF2's static energies this ending would take up more Si even at the film's Si-poor limit, so a lone fragment here binds to a face that would probably be partly covered. The solid TiSi2 of a cycle's reactions is the usual form, against which this one's static energy is -0.015 eV an atom in rev-vdW-DF2. The film is taken to be this form of the crystal, though it may grow in another, or be amorphous.", "method": "Plane-wave PAW DFT in our DFT code. rev-vdW-DF2 made the structures and vibrations, from starts that learned potentials proposed, and r²SCAN+rVV10, optB88-vdW and RPBE are single points on those structures. optB88-vdW is close kin to rev-vdW-DF2, so their agreement shows little, and RPBE has no dispersion, so it binds large fragments too weakly. A star marks what is adsorbed. Each fragment is alone in its cell on a clean face, where a film that grows is crowded and rough. Energies are electronic, with no zero-point energy unless they say so. The slab is Ti30Si60, with its lowest 50 atoms held, in a cell of 1.36 nm² by 25 Å, with a dipole correction. Its k-mesh is 2×2 shifted for structures and 3×3 for energies, which are extrapolated from a Gaussian smearing of 0.2 eV. Each energy had a search for lower electronic states. rev-vdW-DF2's also tested for a magnet, and the other methods have spin only where it found one. Wavenumbers are with the slab held still, so by the reduced mass the stretch of a bond to one of its atoms is too low, by up to about half where that atom is much the lighter. Reactants and products are each at their lowest found, and apart, from runs that aren't among those timed here. Atoms count as bonded within 1.22 times the sum of their covalent radii plus 0.1 Å, and hollows of different stacking aren't told apart.", "search": "The learned potential PET-MAD began 18 scans and 40 guesses with the bonds half made, and refined the lowest, which it also tried at 24 other places. Another learned potential climbed from 32 copies of the lowest tops. DFT tried 4 of the lowest paths, and a lower one may exist. Moves between sites and conformers are taken to be faster than the step. One calculator jumped between all these structures, which is the likely cause of any warning on its trajectory's energy.", "known_errors": ["Against 15 barriers of small molecules on Ru, Rh, Ir and NiAl, derived from measurements (three are those of functionals that match molecular beams, one of them RPBE), the mean absolute error was 0.41 eV (46% of the mean size) in rev-vdW-DF2, 0.50 (55%) in r²SCAN+rVV10, 0.35 (39%) in optB88-vdW and 0.16 (18%) in RPBE. On average rev-vdW-DF2 put the 7 from the gas 0.56 eV (77%) too low, the 5 splittings on the surface 0.29 eV (31%) too low and the 3 recombinations 0.28 eV (22%) too high. In rev-vdW-DF2, 29 differences between them of over 0.2 eV (0.87 on average) were 58% off, and 86% had the right sign. So rev-vdW-DF2 missed our pass mark (0.2 eV and 25%, with differences under 50% off and 85% right in sign). RPBE met it. Trends between faces are barely tested. No measured case had a halogen, a precursor or a large ligand, or was on Mo or a silicide.", "A random 162 steps were searched again on PET-MAD alone, about three times as hard and from another seed. In rev-vdW-DF2 its top was over 0.1 eV lower (about 14% of a typical barrier) in 24, and that much higher in 11. Only 10 of the lower ones were converged saddles that lead to the products, and those were at most 0.5 eV lower.", "As a test of the program alone, VASP made r²SCAN+rVV10 single points on the same structures for 1099 steps of smaller fragments without spin. Its barriers differed from our DFT code's by a mean 0.004 eV (0.6% of their mean size), and by at most 0.03."], "outcome": "The top is a saddle that was converged on DFT's forces, with a negative curvature along its mode. DFT relaxations from its two sides gave the structures before and after it. Those could stop at 0.05 eV/Å, so either may be a shelf and no true minimum.", "top_above_the_reactants_eV": {"rev-vdW-DF2": 0.71, "r²SCAN+rVV10": 0.83, "optB88-vdW": 0.75, "RPBE": 0.97, "range": "0.26 eV, 32% of their mean size (0.12 eV without RPBE)"}, "reaction_energy_eV": {"rev-vdW-DF2": -0.14, "r²SCAN+rVV10": -0.11, "optB88-vdW": -0.19, "RPBE": -0.1, "range": "0.09 eV, 67% of their mean size (0.08 eV without RPBE)", "signs": "agree"}, "rates": {"about": "By transition-state theory, at kT/h over the highest in free energy of the top and the two sides, with no tunnelling, diffusion or count of equivalent paths. Where two fragments meet, a constant is per site, and is to be multiplied by both coverages. The adsorbate's atoms vibrate harmonically on a rigid slab, with imaginary modes and those under 50 cm⁻¹ raised to that, which understates the entropy of what is loosely bound.", "°C": [200, 300, 400], "forward": {"rev-vdW-DF2_zero_point_change_to_the_top_eV": -0.2, "rev-vdW-DF2_prefactor_over_the_top_at_300_°C_per_s": "2.0e+12", "log10_rate_constant_per_s": {"rev-vdW-DF2": [6.8, 7.8, 8.5], "r²SCAN+rVV10": [5.6, 6.8, 7.6], "optB88-vdW": [6.4, 7.5, 8.2], "RPBE": [4.1, 5.6, 6.6], "range": [2.7, 2.2, 1.9], "range_without_RPBE": [1.2, 1.0, 0.9]}}, "backward": {"rev-vdW-DF2_zero_point_change_to_the_top_eV": -0.06, "rev-vdW-DF2_prefactor_over_the_top_at_300_°C_per_s": "1.8e+12", "log10_rate_constant_per_s": {"rev-vdW-DF2": [3.8, 5.3, 6.3], "r²SCAN+rVV10": [2.8, 4.5, 5.7], "optB88-vdW": [2.8, 4.5, 5.6], "RPBE": [1.4, 3.3, 4.7], "range": [2.4, 2.0, 1.6], "range_without_RPBE": [1.0, 0.8, 0.7]}}}, "in_rev-vdW-DF2": {"apart": {"COOH*": "O to 1 Ti; C to 1 Si", "H*": "H to 1 Si", "CO2*": "O to 1 Ti; C to 1 Si"}, "along_the_path": {"before": {"eV_against_the_top_on_the_structures_mesh": -0.17, "parting_O3–H4_Å": 1.0, "bonded": "O to 1 Ti (×2); C to 1 Si and 2 Ti"}, "top": {"eV_against_the_top_on_the_structures_mesh": 0.0, "parting_O3–H4_Å": 1.23, "bonded": "O to 1 Ti (×2); C to 1 Si and 2 Ti; H to 1 Si"}, "after": {"eV_against_the_top_on_the_structures_mesh": -0.76, "parting_O3–H4_Å": 2.44, "bonded": "O to 1 Ti (×2); C to 1 Si and 2 Ti; H to 1 Si"}}, "at_the_top": {"bonds_to_the_slab_Å": {"O1–Ti(s)": [2.12], "C2–Si(s)": [1.93], "C2–Ti(s)": [2.52, 2.57], "O3–Ti(s)": [2.25], "H4–Si(s)": [1.82]}, "own_bonds_Å": {"O1–C2": 1.28, "C2–O3": 1.34, "O3–H4": 1.23}, "bader_charge_e": -1.33, "bader_charges_e": {"O1": -1.13, "C2": 0.65, "O3": -1.08, "H4": 0.24}, "work_function_eV": {"clean": 4.95, "with_it": 4.99}, "d_band_centre_of_the_bonded_atoms_when_clean_eV": 1.01, "largest_move_of_a_slab_atom_Å": 0.39, "wavenumbers_cm-1": "1179i 159 231 270 308 321 496 685 918 1042 1105 1362", "structure_Å": "O1 0.00 0.00 1.06; C2 1.24 -0.22 0.85; O3 1.81 -1.39 1.16; H4 1.16 -2.40 0.88; Ti(s) -0.29 0.67 -0.93; Ti(s) 2.40 -1.57 -1.01; Si(s) 2.39 1.11 0.05; Si(s) 0.59 -3.67 -0.30"}}, "run_times": ["a search for a fragment's poses with the learned potential PET-MAD (94 atoms): 568 s on 16 vCPUs (AMD EPYC).", "a search for a step's saddles with the learned potential PET-MAD (94 atoms): 1,050 s on 16 vCPUs (AMD EPYC).", "rev-vdW-DF2 search for a saddle and its ends in our DFT code, with the learned potential PET-MAD choosing the steps, 2 runs (94 atoms): 474 to 1,608 s each on 16 vCPUs (Intel Xeon).", "rev-vdW-DF2 relaxation of a slab in our DFT code (90 atoms): 52 s on 16 vCPUs (Intel Xeon).", "rev-vdW-DF2 single point on a slab in our DFT code, with a search for lower electronic states, 3 runs (90 to 94 atoms): 31 to 283 s each on 16 vCPUs (AMD EPYC, Intel Xeon).", "r²SCAN+rVV10 single point on a slab in our DFT code, with a search for lower electronic states, 2 runs (90 to 94 atoms): 119 to 167 s each on 16 vCPUs (AMD EPYC).", "optB88-vdW single point on a slab in our DFT code, with a search for lower electronic states, 2 runs (90 to 94 atoms): 33 to 54 s each on 16 vCPUs (AMD EPYC).", "RPBE single point on a slab in our DFT code, with a search for lower electronic states, 2 runs (90 to 94 atoms): 41 to 44 s each on 16 vCPUs (AMD EPYC).", "searches for saddles and their ends with a learned potential, and not DFT (94 atoms): 19 s on one shared H100.", "rev-vdW-DF2 force constants of an adsorbate by finite differences in our DFT code (94 atoms): 549 s on 16 vCPUs (AMD EPYC)."]}